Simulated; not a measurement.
{"formula": "Ag2InAlTe4", "space_group": "I-4", "property": "surface energy and band edges", "of": {"face": "(0 0 1)", "terminations": ["2 Te, with AgAl at 1.48 Å beneath it as cut", "AgIn, with 2 Te at 1.62 Å beneath it as cut"]}, "method": {"name": "r²SCAN+rVV10 on a slab", "program": "dft"}, "notes": ["Those differ slightly, which adds to the error of any difference between the runs, and can by itself fail a check.", "The cut breaks 4.9 Ag–Te (2.77 Å) and 4.9 In–Te (2.80 Å) bonds per nm², for the two new faces together.", "The slab's two sides differ, so its energy and stress are their means, and any pair of numbers is in the order of the terminations.", "The slab is bare and stoichiometric. A learned potential (PET-OMat) chose its cut.", "The values leave out spin–orbit coupling.", "The remaining notes are on the crystal's structure and ground state.", "r²SCAN+rVV10 puts Cu's and Ag's filled d levels too high, so such a compound's gap is typically 0.6 to 1.1 eV too narrow, and can close.", "With spin–orbit coupling a gap in r²SCAN+rVV10 is usually too narrow, so it needn't be nearer the real one than the gap without."], "caution": "Some of these results are doubtful; see the notes after them.", "values": {"mean_surface_energy_J_per_m2": null, "ionisation_energy_eV": null, "electron_affinity_eV": null}, "structure": {"cell": {"a": 6.407, "c": 12.401}, "sites": [["Ag", "2a", 0, 0, 0], ["Ag", "2c", 0, 0.5, 0.25], ["In", "2b", 0, 0, 0.5], ["Al", "2d", 0, 0.5, 0.75], ["Te", "8g", 0.2374, 0.2584, 0.8693]], "relaxed_in": "r²SCAN+rVV10", "starting_structure": "a calculated one, made by putting other elements into a structure from the Materials Project or the Crystallography Open Database and relaxing it with the learned potential PET-OMat", "slab": {"atoms": 32, "thickness_A": 24.8, "surface_cell": {"a": 6.41, "b": 6.41, "gamma": 90.0}}}, "ground_state": {"method": "r²SCAN+rVV10", "program": "dft", "energy_above_hull_meV_per_atom": 0, "magnetic_order": "none"}, "notes_on_the_results": {"notes": ["As cut, the slab has an electric field inside, from a polar cut or from charge that passes between its sides, and it wasn't relaxed. Another termination of this face needn't have one. Such a field tilts a slab's levels, and makes its energy depend on its thickness. So its figures are unreliable, and none is given as a value."], "on_the_method": {"known_error": "None applies, since it gives no value."}}, "run_times": {"this_property": ["The learned potential PET-OMat, first guess at the structure, which DFT may not use (8 atoms): 8 s on 4 vCPUs (AMD EPYC).", "The learned potential PET-OMat, screening and relaxations of candidate slabs, 3 runs (at most 128 atoms): from 77 s (1 face) to 7.5 min (14 faces) on 16 vCPUs (AMD EPYC), summing to 10 min.", "r²SCAN+rVV10 single point, 16 runs: from 20 s (24 atoms, 9 k-points, cell with vacuum) to 4.7 min (64 atoms, 36 k-points, cell with vacuum) on 16 vCPUs, summing to 16 min.", "r²SCAN+rVV10 single point, 7 runs: from 15 s (8 atoms, 4×4×4 k-mesh) to 47 s (16 atoms, 36 k-points) on 4 vCPUs (AMD EPYC), summing to 3.2 min.", "r²SCAN+rVV10 relaxation in a fixed cell, 6 runs (9 k-points, cell with vacuum): from 34 s to 77 s (both of those: 24 atoms, 5 steps) on 16 vCPUs, summing to 5.2 min.", "r²SCAN+rVV10 single point with band energies, 3 runs (bands at 20 k-points, cell with vacuum): from 56 s (32 atoms, 12 k-points) to 95 s (40 atoms, 9 k-points) on 16 vCPUs (AMD EPYC), summing to 3.5 min.", "r²SCAN+rVV10 single point with band energies, 2 runs (8 atoms, bands at 1 k-point): 10 s (32 k-points) and 14 s (75 k-points) on 4 vCPUs (AMD EPYC).", "HSE06 single point with band energies (8 atoms, 75 k-points, bands at 3 k-points): 21 s on 16 vCPUs (AMD EPYC 9R05).", "HSE06 single point, 3 runs (24 atoms, 4 k-points, cell with vacuum): 5.7 to 8.9 min each on 16 vCPUs (AMD EPYC), summing to 23 min.", "HSE06 single point (48 atoms, 4 k-points, cell with vacuum): 34 min on 32 vCPUs (AMD EPYC).", "r²SCAN+rVV10 relaxation in a fixed cell, 2 runs (cell with vacuum): 9.6 min (48 atoms, 4 k-points, 11 steps) and 31 min (64 atoms, 9 k-points, 7 steps) on 16 vCPUs (AMD EPYC).", "r²SCAN+rVV10 single point, 3 runs (cell with vacuum): from 66 s (48 atoms, 4 k-points) to 13 min (64 atoms, 16 k-points) on 16 vCPUs (AMD EPYC), summing to 19 min.", "r²SCAN+rVV10 single point with band energies (64 atoms, 16 k-points, bands at 14 k-points, cell with vacuum): 17 min on 16 vCPUs (AMD EPYC).", "Together these used 54 vCPU-hours.", "These runs were for 5 cuts of its faces together."]}}